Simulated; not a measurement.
{"formula": "HfFe4P2", "space_group": "P4_2/mnm", "property": "orbital make-up of the electronic states", "method": {"name": "r²SCAN, with Löwdin's projections of the states", "program": "our DFT code", "known_error": "In our tests on 61 crystals, our DFT code and VASP agreed within 0.05 eV on a centre and 1 point on a share nine times in ten, but another choice of orbitals often changes a share by 10 to 60% of itself, and typically moves a centre by 0.1 eV, or by 0.3 for an early metal's d and 0.7 for a metal's p."}, "notes": ["Our DFT code projects the states on free atoms' orbitals, made orthogonal by Löwdin's method, and our own script averages over energy, so counts and shares are approximate.", "A shell's centre is the mean energy of the middle 80% of its filled states, over all its element's atoms, and its marks are the means around their 10% and 90% points. Its count includes its share of the bonds, so a formally empty shell has one too.", "Energies are from the Fermi level, and states are counted down to −12 eV, or −17 for Hf 5d and P 3p. A shell may have gaps between its marks, so its centre is a mean and needn't be a level. Weight in a distant band can pull a mark far out, and the centre too.", "Densities of states are of both spins, and are converged to about 5%, except beside narrow peaks and in dips. Those at the Fermi level are averaged over about 0.1 eV, so beside a steep edge they take in its tail.", "The rest of the states lies in shells that aren't named, such as most elements' outer s, or in no orbital, as between the atoms. Most metals' empty p shells aren't projected on, so their neighbours' counts and shares take in part of that weight.", "These states are calculated without spin–orbit coupling, which would split Hf 5d.", "The remaining notes are on the crystal's structure and ground state.", "r²SCAN puts the magnetic metals Cr, Fe and Co too low in energy beside many of their compounds, so one that has been made can seem unstable, most of all where that element is among its competing phases.", "r²SCAN can give a metal moments that are too large, or that the real one lacks, and can choose the wrong order."], "structure": {"cell": {"a": 6.994, "c": 3.621}, "sites": [["Hf", "2a", 0, 0, 0], ["Fe", "8i", 0.1609, 0.5897, 0], ["P", "4f", 0.2899, 0.2899, 0]], "relaxed_in": "r²SCAN", "starting_structure": "a calculated one, made by putting other elements into a structure from the Materials Project or the Crystallography Open Database and relaxing it with the learned potential PET-OMat"}, "values": {"filled_shells": {"Hf 5d": {"electrons_per_atom": 3.3, "centre_eV": -3.28, "lower_mark_eV": null, "upper_mark_eV": -0.7}, "Fe 3d": {"electrons_per_atom": 6.8, "centre_eV": -2.72, "lower_mark_eV": -5.1, "upper_mark_eV": -0.8}, "P 3p": {"electrons_per_atom": 3.9, "centre_eV": -5.43, "lower_mark_eV": -7.4, "upper_mark_eV": -1.9}}, "states_at_the_fermi_level_per_eV_per_atom": 0.56, "mean_states_per_eV_per_atom_in_ranges_from_the_fermi_level": {"−1.5 to 0 eV": 0.76, "−0.3 to 0 eV": 0.57, "0 to 0.3 eV": 0.52, "0 to 1.5 eV": 0.65}, "shares_at_the_fermi_level_percent": {"Fe 3d": 76, "Hf 5d": 9, "P 3p": 8, "the rest": 7}, "states_at_the_fermi_level_per_eV_per_atom_of_its_element": {"Hf 5d": 0.35, "Fe 3d": 0.74, "P 3p": 0.15}}, "ground_state": {"method": "r²SCAN", "program": "our DFT code", "energy_above_hull_meV_per_atom": 7, "magnetic_order": "ferromagnetic"}, "notes_on_the_results": {"notes": ["Part of Hf 5d lies far down, among the s bands, which pull its lower mark down to −8.9 eV, so that isn't given as a value.", "Within 1.5 eV of the Fermi level the density of states, per eV and atom and averaged over about 0.1 eV, is highest (1.12) at the lower end of that range. Within 1.5 eV of the Fermi level it is lowest (0.50) at +0.20 eV."]}, "run_times": {"this_property": ["Our DFT code, r²SCAN single point with density of states (14 atoms, 250 k-points, 1,800-point k-mesh for the density of states, spin-polarised): 70 s on 16 vCPUs (AMD EPYC)."]}}